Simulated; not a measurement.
{"film": "amorphous InGaZnO₄ of low density (4.75 g/cm³)", "defect": "an added H₂ molecule", "series": "H₂ molecules in amorphous InGaZnO₄ of low density (4.75 g/cm³), from site to site", "method": "Plane-wave PAW DFT in our DFT code, at the one k-point (¼, ¼, ¼) and at the film's own fixed lattice. r²SCAN found the structures, with the middle of a smooth cutoff at 330 eV in the searches and then at 540 eV. HSE06, DD-PBE0 and HISS are single points at those structures, at 510 eV. DD-PBE0 has 1/ε∞ = 0.337 of exact exchange, by the film's calculated ε∞, and HISS is a double range-separated hybrid. An even number of electrons was relaxed without spin, and then tested for a lower magnetic state in r²SCAN, but in the hybrids only at saddles with a narrow gap. \"HSE06, relaxed\" is no single point, but has each structure converged again in HSE06. At each charge DFT relaxed starting structures about the site, and for a full shell that stayed there a learned potential proposed more. The lowest form at the site was taken, which needn't be the lowest in the cell. Where hops were searched, it then settled, step by step, into any lower minimum that it reaches with its electrons kept, either over less than 0.2 eV or, if that minimum is no hop away, by a way no higher than its lowest hop. Values are for the settled form unless they say otherwise. Only intact H₂ was searched, and a split pair may lie lower. Its turning is treated as a harmonic vibration, which is crude in a wide void. A formation energy has the Fermi level at the conduction edge, counts O from ½O₂ and H from ½H₂ at rest, and has Kumagai and Oba's correction for a charge's images. A level (q/q′) is the Fermi level at which those charges tie. Levels are counted from the same method's conduction edge in the perfect cell, with its atoms at rest, so a negative one is in the gap and a positive one in the band. That edge is at Γ, from a 2×2×2 mesh. Electrons that spread over more than a quarter of the atoms are the band's, and give no value. Atoms' shares and charges, lengths and harmonic wavenumbers are r²SCAN's. A free energy adds the ideal gas and three modes for each atom that comes or goes, and no other change in the film's vibrations or edges. To see whether the glass itself had relaxed, each full shell's form was undone, with any missing O put back in the best of up to 25 holes. A form one hop away wasn't, and may include such a gain. It's the end of one of the lowest few hops, and others may end lower. In, Ga and Zn count as bonded to O within 2.65, 2.35 and 2.5 Å, and to H within 2.45, 2.2 and 2.25. A bond to O is broken or made if it passes that by 0.15 Å on both sides. Coordinates are in Å from the O, the vacant site, the H or the middle of two H.", "film's_making": "The film is modelled by 8 cubic, periodic and stoichiometric cells of 168 atoms, with no surface and no hydrogen of their own. A learned potential cooled each from a melt, at 10 K/ps from 1,900 to 700 K, in a swollen box that it then released, which left it less dense, with wider voids. r²SCAN relaxed the cells to zero pressure, though a cube keeps a shear stress of about 1 GPa, and aged them: it put a vacancy (neutral, and +2) or a proton at each O, or a hydride beside each metal atom, relaxed, undid that and relaxed again, and kept any form that was over 0.04 eV lower with no O–O or metal–metal bond. A wider search can still find lower ones. A sputtered or ALD film isn't made so, and its structure may differ.", "known_errors": "At 34 sites r²SCAN's search was repeated with twice the effort and another seed. Of their 60 forms, 49 kept their energy within 0.05 eV. Seven came out lower, by up to 0.4 eV (about 30% of r²SCAN's gap), and four higher, by up to 0.75. Forms in five compositions were relaxed again in cells eight times as large, in r²SCAN at the lower cutoff and with no new search. Some bare vacancies then gave their electrons to the band, and fell by 0.4 to 1.5 eV (30% of r²SCAN's gap or more), so the small cell can hold forms that a film wouldn't. They were all three neutral ones whose filled level lay within 0.3 eV of the conduction edge, three of 13 from there to 0.7, and seven of nine at +1 within 0.6, but none of 13 deeper forms. With electrons kept at the defect, 39 levels moved by 0.05 eV (root mean square; 4% of that gap), and 81 formation energies by 0.06, but 20 others, in which more than five atoms move over 0.5 Å, by 0.18 (15%). At the same structures, 16 r²SCAN levels differed in VASP by 0.04 eV, and 40 formation energies by 0.07 (root mean squares; 3 and 5% of the gap). From each method's conduction edge, 29 levels lay on average 0.57 eV higher in r²SCAN than in the RPA with G₀W₀'s edge, and 0.40 higher in HSE06 (19 and 14% of G₀W₀'s gap). DD-PBE0's and HISS's differed from the RPA's by 2 and 5% of it (root mean squares), though their gaps are 17% wider.", "lab_check": "We found no measured energy of H₂ in such a film, so that is unchecked. In crystalline ZnO, r²SCAN's harmonic H–H stretch was 1.4% under the one that measured lines imply.", "cell": {"atoms": "In24 Ga24 Zn24 O96", "side_Å": 13.98, "film's_density_g/cm³": 4.75}, "site": "cell 8, site 75, an O that was chosen beside its cell's widest void", "cell's_gap_eV": {"r²SCAN": 1.48, "HSE06": 2.58, "DD-PBE0": 4.12, "HISS": 3.45, "HSE06, relaxed": 2.63}, "charges": [{"charge": "0", "starting_structures": "33, of which 11 went to another place or bonding", "hydrogen_is": "one H on metal and a hydroxyl", "hydrogen": [{"nearest_O_Å": 0.994, "next_O_Å": 3.28, "between_those_O_Å": 3.23, "nearest_O's_metals": "Ga at 1.91 Å (4 O), Zn at 1.93 Å (3 O)", "other_H_Å": 1.537, "Bader_charge_e": 0.59}, {"nearest_O_Å": 2.527, "its_metals": "Zn at 1.58 Å (3 O)", "other_H_Å": 1.537, "Bader_charge_e": -0.44}], "from_the_chosen_site_Å": 7.01, "film's_change": {"furthest_move": "O by 0.98 Å", "move_over_0.5_Å": "2 O and 2 Zn", "bonds_broken": "1 In–O, 1 Ga–O and 1 Zn–O", "bonds_made": "1 Zn–O"}, "atoms_within_3.5_Å_xyz": "H 0.13 0.52 -0.55; H -0.13 -0.52 0.55; O 0.18 1.21 -1.26; Zn -1.24 -1.60 0.23; Ga -1.56 1.83 -1.77; O -2.18 -1.59 -1.54; Zn 1.11 0.62 -2.85; O -3.11 -1.00 0.90; O -3.01 1.46 -0.76; Ga -1.35 -0.99 -3.00", "H's_wavenumbers_cm⁻¹": [3144, 1669, 1099, 832, 629, 481], "formation_energy_eV": {"r²SCAN": -0.37, "HSE06": -0.44, "DD-PBE0": -0.41, "HISS": -0.4, "HSE06, relaxed": -0.45}, "a_lower_form_one_hop_away": {"hop": "H moves among the metals", "barrier_in_r²SCAN_eV": 0.83, "formation_energy_eV": {"r²SCAN": -0.64, "HSE06": -0.67, "DD-PBE0": -0.67, "HISS": -0.69, "HSE06, relaxed": -0.67}}, "to_add_for_a_free_energy_eV": {"for its H, against 0.05 bar of H₂": {"100 °C": 0.71}}}], "notes": ["At charge 0, it settled outside the places or the bonding that were searched, and the values are for where it went."], "note_on_the_runs": "A run of rough relaxations has up to four, with the time of all and the steps of the longest.", "run_times": ["rough r²SCAN relaxations of a search, in our DFT code, 11 runs (168 to 170 atoms): 61 to 651 s each on 8 vCPUs (AMD EPYC).", "relaxations with a learned potential, and not DFT (170 atoms): 6 s on one shared H100.", "rough r²SCAN relaxations of a search, in our DFT code (168 atoms): 143 s on 4 vCPUs (AMD EPYC).", "r²SCAN relaxation and single point, in our DFT code, 2 runs (168 to 170 atoms): 198 to 263 s each on 8 vCPUs (AMD EPYC).", "single points in HSE06, DD-PBE0, HISS, with the search for lower states, in our DFT code (170 atoms): 47 s on one H100.", "HSE06 relaxation and single point, in our DFT code (170 atoms): 25 s on one H100.", "r²SCAN force constants by finite differences, in our DFT code (170 atoms): 1,460 s on 8 vCPUs (Intel Xeon).", "the molecule H₂ in each method, in our DFT code (2 atoms): 55 s on one H200.", "single points in HSE06, DD-PBE0, HISS, with the search for lower states, in our DFT code (168 atoms): 52 s on one H200.", "HSE06 relaxation and single point, in our DFT code (168 atoms): 23 s on one H200.", "single points in r²SCAN, HSE06, DD-PBE0, HISS, with the search for lower states, in our DFT code (168 atoms): 151 s on one H200.", "single points in HSE06, with the search for lower states, in our DFT code (168 atoms): 49 s on one H200."]}